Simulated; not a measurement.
{"formula": "Ta2Ni3S8", "space_group": "Pbam", "property": "core-level binding energy in X-ray photoemission", "of": {"line": "S 2p3/2"}, "method": {"name": "HSE06 without the valence electrons' spin–orbit coupling, with a core electron taken out of one atom in a supercell of 78 atoms, and the valence electrons relaxed (ΔSCF)", "program": "dft", "known_error": "In our tests without moments, this calculation in HSE06 missed 25 measured lines of B to Ti by 0.45 eV on average, mostly on the low side."}, "notes": ["The hole leaves the supercell charged. The DFT code adds 0.13 eV for its periodic images, with the electrons' permittivity of 11.0 to 15.2 that it gives in r²SCAN.", "Counted from the valence band's top, an energy tells as much of that top as of the atom's charge, and a spectrum that is counted from the Fermi level would lie higher.", "The sites of S are numbered as the structure lists them, and a value without a site is the mean over its atoms.", "The energies are the calculation's own, with no measured line to set their scale. In the supercell, the DFT code's search for a lower state of the electrons was off. Satellites, vibrations and surfaces are left out."], "structure": {"cell": {"a": 10.36, "b": 14.264, "c": 3.327}, "sites": [["Ni", "2a", 0, 0, 0], ["Ni", "4g", 0.1484, 0.2681, 0], ["Ta", "4h", 0.1888, 0.8742, 0.5], ["S", "4g", 0.015, 0.8455, 0], ["S", "4g", 0.2122, -0.0002, 0], ["S", "4h", 0.0788, 0.3604, 0.5], ["S", "4h", 0.2321, 0.7086, 0.5]], "relaxed_in": "r²SCAN", "starting_structure": "a measured one from the Crystallography Open Database"}, "values": {"binding_energy_from_the_valence_band_top_eV": 160.57, "binding_energy_from_the_valence_band_top_by_site_eV": {"S1": 161.02, "S2": 160.55, "S3": 160.32, "S4": 160.4}, "counted_from": "the valence band's top"}, "ground_state": {"method": "r²SCAN", "program": "dft", "energy_above_hull_meV_per_atom": 0, "magnetic_order": "none"}, "notes_on_the_results": {"notes": ["The same calculation in plain r²SCAN gives a mean of 162.90 eV. Part of that difference is the core's own, and alike in all of the element's crystals.", "The remaining notes are on the crystal's structure and ground state.", "At its size, the gap in r²SCAN is typically 20 to 40% too narrow, by our tests, and can be under half the real one."]}, "run_times": {"this_property": ["HSE06 single point (26 atoms, 24 k-points): 44 s on 16 vCPUs (AMD EPYC).", "r²SCAN DFPT permittivity and Born charges with their ground state (26 atoms, 72 k-points, further k-points of its own for the field's response): 2.1 min on 16 vCPUs (AMD EPYC).", "pydefect, image-charge correction: 2 s on 4 vCPUs (Intel Xeon).", "HSE06 ΔSCF core-level binding energy from a ground state and a spin-polarised core-hole run, 4 runs (78 atoms, 8 k-points): 59 min to 2.0 h each on 32 vCPUs, summing to 5.6 h.", "r²SCAN single point (26 atoms, 24 k-points): 15 s on 4 vCPUs (AMD EPYC).", "r²SCAN ΔSCF core-level binding energy from a ground state and a spin-polarised core-hole run, 4 runs (78 atoms, 8 k-points): 5.5 to 7.5 min each on 16 vCPUs (AMD EPYC), summing to 25 min.", "Together these used 188 vCPU-hours."]}}